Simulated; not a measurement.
{"formula": "MoO2F2", "space_group": "Pmc2_1", "property": "effective masses", "method": {"name": "r²SCAN+rVV10 without spin–orbit coupling or phonons, as the bare bands' conductivity masses, averaged over each edge's carriers at 300 K", "program": "The DFT code and BoltzTraP2 26.3.1", "known_error": "In our tests against HSE06 with spin–orbit coupling, r²SCAN's mean masses were 8% off for the electrons of 12 semiconductors and 13% off for the holes of nine, which were mostly too light."}, "notes": ["The layers lie in the bc plane.", "A carrier's mass is the harmonic mean over directions.", "The distance to the next band is the least at one k-point, among the states within 0.1 eV of the edge.", "Values are capped at 50 mₑ. A heavier mass is only rough, and the interpolation's noise can make it far too light.", "Coordinates of k are in the reciprocal axes of the conventional cell.", "The remaining notes are on the crystal's structure and ground state.", "In a wide-gap oxide of Ti, V, Nb, Ta, Mo or W, the gap in r²SCAN+rVV10 is typically 0 to 15% below the measured edge of absorption, by our tests."], "caution": "The crystal's structure or ground state is in some doubt; see the notes after the results.", "values": {"electron_mass_mₑ": 1.3, "electron_masses_by_direction_mₑ": {"along c": 0.57, "along b": 2.0, "along a": "over 50"}, "electron_mass_within_layers_mₑ": 0.89, "electron_density_of_states_mass_mₑ": 4.6, "effective_density_of_conduction_states_at_300_K_per_cm3": 2.5e+20, "conduction_bottom_at": "near k = (0, 0.05, 0)", "distance_to_the_next_conduction_band_eV": 0.47, "hole_mass_mₑ": 1.9, "hole_masses_by_direction_mₑ": {"along b": 1.0, "along c": 1.7, "along a": "over 50"}, "hole_mass_within_layers_mₑ": 1.3, "hole_density_of_states_mass_mₑ": 4.3, "effective_density_of_valence_states_at_300_K_per_cm3": 2.2e+20, "valence_top_at": "zone-boundary point k = (0.5, 0.5, 0)", "distance_to_the_next_valence_band_eV": 0.62}, "structure": {"cell": {"a": 6.38, "b": 3.944, "c": 7.793}, "sites": [["Mo", "2a", 0, 0.0614, 0], ["O", "2a", 0, 0.0063, 0.219], ["O", "2a", 0, 0.4935, 0.9765], ["F", "4c", 0.278, 0.0289, 0.4558]], "relaxed_in": "r²SCAN+rVV10", "starting_structure": "a calculated one from the Alexandria database"}, "ground_state": {"method": "r²SCAN+rVV10", "program": "dft", "energy_above_hull_meV_per_atom": 61, "magnetic_order": "none"}, "notes_on_the_results": {"notes": ["Electrons, whose edge lies at a point near k = (0, 0.05, 0): 0.57 mₑ along c, 2.03 along b and 940 along a, with a harmonic mean of 1.34. Within the layers the mass runs from 0.57 mₑ along c to 2.03 along b, with a harmonic mean of 0.89. Their density-of-states mass, with all bands and valleys, is 4.63 mₑ. At the edge's own wavevector, the next band lies 0.62 eV higher. Among the states within 0.1 eV of the edge, that vertical distance falls to about 0.47 eV.", "Holes, whose edge lies at the zone-boundary point k = (0.5, 0.5, 0): 1.03 mₑ along b, 1.69 along c and over 7500 along a, with a harmonic mean of 1.92. Within the layers the mass runs from 1.03 mₑ along b to 1.69 along c, with a harmonic mean of 1.28. Their density-of-states mass, with all bands and valleys, is 4.29 mₑ. At the edge's own wavevector, the next band lies 0.85 eV lower. Among the states within 0.1 eV of the edge, that vertical distance falls to about 0.62 eV.", "The remaining notes are on the crystal's structure and ground state.", "The crystal lies 61 meV per atom above another structure of this formula, one from Alexandria in space group Cmcm."]}, "run_times": {"this_property": ["r²SCAN+rVV10 single point with band energies, 2 runs (10 atoms, 54 k-points): 9 s (bands at 1 k-point) and 17 s (bands at 60 k-points) on 4 vCPUs (AMD EPYC).", "r²SCAN+rVV10 single point with band energies, 4 runs (10 atoms, 54 k-points): from 14 s (bands at 286 k-points) to 17 s (bands at 320 k-points) on 16 vCPUs (AMD EPYC), summing to 63 s.", "BoltzTraP2, band interpolation and Boltzmann transport (10 atoms, 3 bands, 556 irreducible k-points): 4 s on 4 vCPUs (AMD EPYC).", "Together these used 19 vCPU-minutes."]}}